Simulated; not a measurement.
{"formula": "CrN", "space_group": "F-43m", "property": "Bader charges", "method": {"name": "r²SCAN, with Bader's analysis of the density", "program": "our DFT code", "known_error": "In our tests on over 100 crystals, our DFT code's and VASP's mean charges of an element differed by 0.01 e in the median, and by about 0.3 e at most, in perchlorates, where our DFT code's match a calculation with all the electrons."}, "notes": ["A Bader charge is not an oxidation state: in a salt it's usually smaller, and in an alloy it also counts how the atoms share the space.", "Our own script averages the atoms' charges, and gives any maximum of the density on a bond between two like atoms of a non-metal or metalloid to those atoms.", "Electrons between the atoms, as in an electride, count as an atom's unless the density has a maximum there.", "The remaining notes are on the crystal's structure and ground state.", "r²SCAN can give a metal moments that are too large, or that the real one lacks, and can choose the wrong order."], "structure": {"cell": {"a": 4.39}, "sites": [["Cr", "4a", 0, 0, 0], ["N", "4c", 0.25, 0.25, 0.25]], "relaxed_in": "r²SCAN", "starting_structure": "a calculated one from the Alexandria database"}, "values": {"mean_charges_e": {"Cr": 1.49, "N": -1.49}, "mean_basin_volumes_Å3": {"Cr": 9.2, "N": 11.9}}, "ground_state": {"method": "r²SCAN", "program": "our DFT code", "energy_above_hull_meV_per_atom": 194, "magnetic_order": "ferromagnetic"}, "notes_on_the_results": {"notes": ["The remaining notes are on the crystal's structure and ground state.", "The crystal lies 194 meV per atom above another structure of this formula, a measured one (COD 9016422) in space group Fm-3m."]}, "run_times": {"this_property": ["Our DFT code, r²SCAN single point with Bader charges (2 atoms, 24×24×24 k-mesh, spin-polarised): 22 s on 4 vCPUs (AMD EPYC)."]}}